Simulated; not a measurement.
{"series": "C2H4* → 2 CH2* on NiSi₂(111)", "what_changes": "the layer that covers the face", "about": "These values are gathered from the members' own records, and the series may have further members that aren't given here. A pair of members is compared in the methods that have both. The methods disagree on it if two put it in opposite orders, each by more than any stated margin, and it's otherwise too close to tell if one is within that margin. Signs are counted likewise. A percentage is null where the mean size is within the margin. Agreement between methods doesn't show that they're right.", "quantities": [{"quantity": "the top above the free molecule, in eV", "methods_and_checks": ["Plane-wave PAW DFT. rev-vdW-DF2 made the structures and vibrations, from starts that learned potentials proposed, and r²SCAN+rVV10, optB88-vdW and RPBE are single points on those structures. optB88-vdW is close kin to rev-vdW-DF2, so their agreement shows little. RPBE has no dispersion, so it binds large fragments too weakly, to the slab and to each other. A star marks what is adsorbed. Energies are electronic, with no zero-point energy unless they say so. PET-MAD ran with D3 dispersion. A covered cell keeps its whole layer, and no barrier to getting through that is counted. Against 15 barriers of small molecules on Ru, Rh, Ir and NiAl, derived from measurements (three are those of functionals that match molecular beams, one of them RPBE), the mean absolute error was 0.41 eV (46% of the mean size) in rev-vdW-DF2, 0.50 (55%) in r²SCAN+rVV10, 0.35 (39%) in optB88-vdW and 0.16 (18%) in RPBE. On average rev-vdW-DF2 put the 7 from the gas 0.56 eV (77%) too low, the 5 splittings on the surface 0.29 eV (31%) too low and the 3 recombinations 0.28 eV (22%) too high. In rev-vdW-DF2, 29 differences between them of over 0.2 eV (0.87 on average) were 58% off, and 86% had the right sign. So rev-vdW-DF2 missed our pass mark (0.2 eV and 25%, with differences under 50% off and 85% right in sign). RPBE met it. Trends between faces are barely tested. No measured case had a halogen, a precursor or a large ligand, or was on Mo or a silicide. That check is of clean faces. Among spectators only two values were checked, water's binding among O on Ru and CO's barrier to burning among O on Rh (with 0.44 of a layer, against the measured 0.5), and the mean absolute error was 0.18 eV (20% of the mean size) in rev-vdW-DF2, 0.33 (37%) in r²SCAN+rVV10, 0.18 (21%) in optB88-vdW and 0.27 (30%) in RPBE. These are too few for a pass."], "members": [{"member": "none", "rev-vdW-DF2": 0.53, "r²SCAN+rVV10": 0.37, "optB88-vdW": 0.55, "RPBE": 1.22}, {"member": "Si*, 18 in the cell, or 15.6 a nm²", "note": "Its own record lists doubts.", "r²SCAN+rVV10": 1.16, "optB88-vdW": 1.01, "RPBE": 1.82}]}]}